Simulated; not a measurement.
{"material": "amorphous Si₈₆C₁₄ at 2.312 g/cm³", "family": "covalent amorphous films", "design": {"base": "Si", "second": "C", "second_percent": 14, "third": null, "third_percent": 0, "fourth": null, "fourth_percent": 0, "packing": 97}, "nominal_atomic_percent": {"C": 14.0, "Si": 86.0}, "method": "One cell of this glass, which learned potentials quenched from the melt and DFT then relaxed. One cell's values scatter about the glass's. Springs hindered gas molecules from forming while it was hot, and where there is Si they also hinder any O from bonding to C or H. The density is an input. So fast a quench leaves far more dangling bonds than a real film has, and the composition may really crystallise or unmix. VASP then calculated the cells in r²SCAN+rVV10 at one k-point, without spin. A cell counts as relaxed if no force is over 0.15 eV/Å. A learned potential proposes how the ions follow a strain or a field, and directions in which it slides are pinned. That can leave one cell's modulus a fifth too high. The moduli are Voigt's averages, an upper bound. Neighbours are counted within 0.4 Å of the sum of their covalent radii but not across four-membered rings, and their means are over the atoms other than hydrogen. The mean bond length averages each kind of bond's median, and leaves out bonds to hydrogen. The formation energy is from the elements' crystals and molecules, whose runs had their own cutoff and k-meshes, with no correction. The electrons' responses are plain r²SCAN's. The spectrum is of independent electrons on a finer mesh, with the empty bands raised by HSE06's shift. The index is at 633 nm, from ε∞ in a finite field, with that spectrum's dispersion. A defect's absorption can pull a cell's index below √ε∞.", "check_against_measurements": {"summary": "Against measurements on deposited films, at their measured densities, this method's mean error, and its root-mean-square error in a change, were: Young's modulus 15% high and 31% (9 cases, and 4 with no value); index 31% high and 76% (10 cases, and 7 with no value); dielectric constant κ 4% low and 23% (13 cases, and 1 with no value). Over amorphous materials of all sorts, they were 1% high and 2% for 50 bond lengths, and 1% high and 13% for 53 coordination numbers. The index did no better than predicting no change. No formation energy or thermal conductivity was compared.", "properties": {"Young's modulus": {"bar": "missed, with an error in a change of 31%, against a bar of 22% and 143% for predicting no change", "least_change_taken_as_resolved": "37%"}, "dielectric constant κ": {"bar": "missed, with an error in a change of 23%, against a bar of 15% and 40% for predicting no change", "least_change_taken_as_resolved": "27%"}, "mean bond length": {"bar": "missed, with an error in a change of 2.7% among films, against a bar of 2% and 22% for predicting no change", "least_change_taken_as_resolved": "4%"}, "mean coordination number": {"bar": "missed, with an error in a change of 13% (15% among films), against a bar of 10% and 69% for predicting no change", "least_change_taken_as_resolved": "17%"}}, "failed": {"refractive index": "an error in a change of 76%, against a bar of 3.5% and 18% for predicting no change"}}, "atoms_in_the_cell": {"C": 14, "Si": 86}, "density_g_per_cm3": 2.312, "youngs_modulus_gpa": 126.102, "mean_coordination": 3.96, "mean_bond_length_angstrom": 2.26, "formation_energy_ev_per_atom": 0.291, "pressure_gpa": -4.209, "bulk_modulus_gpa": 70.036, "shear_modulus_gpa": 52.546, "hse06_gap_between_levels_at_gamma_ev": 0.2, "failures": ["It gave no response to a field. Its gap in r²SCAN is under 0.25 eV, which is too narrow for a finite field."], "structure_from_the_learned_potential": {"cubic_cell_side_angstrom": 12.288, "positions_angstrom": {"C": [[11.749, 4.344, 10.859], [0.809, 0.842, 2.104], [0.759, 3.474, 1.19], [10.557, 11.45, 2.849], [8.332, 2.541, 1.11], [10.238, 4.522, 1.222], [11.062, 1.353, 0.502], [8.225, 3.709, 4.131], [1.661, 0.821, 11.383], [9.182, 1.122, 5.409], [10.855, 2.22, 3.431], [10.568, 3.728, 6.256], [12.206, 10.77, 0.211], [11.539, 11.468, 5.425]], "Si": [[1.428, 9.985, 3.082], [1.334, 1.551, 9.65], [0.066, 3.147, 6.589], [9.017, 10.404, 2.488], [7.364, 10.309, 9.327], [3.072, 4.869, 5.315], [7.712, 5.73, 11.03], [4.435, 5.246, 9.317], [6.573, 4.221, 9.567], [9.539, 6.915, 9.962], [1.741, 2.983, 4.775], [1.086, 3.803, 10.07], [6.876, 3.484, 5.493], [0.637, 1.723, 0.446], [8.625, 5.567, 4.22], [3.54, 11.514, 0.914], [10.542, 0.424, 4.264], [2.78, 5.124, 11.058], [10.886, 8.652, 7.302], [0.769, 6.967, 0.679], [5.21, 11.112, 9.09], [8.573, 9.757, 4.729], [5.142, 9.632, 3.889], [7.781, 0.264, 8.659], [0.392, 2.505, 2.903], [9.017, 7.011, 7.634], [5.431, 11.436, 2.301], [2.011, 6.861, 4.519], [9.643, 0.784, 7.29], [6.501, 9.771, 5.843], [9.582, 8.837, 11.472], [10.256, 3.23, 10.328], [6.828, 1.87, 10.167], [7.28, 3.097, 2.573], [10.242, 5.583, 5.999], [2.675, 10.451, 6.599], [6.077, 7.506, 11.396], [10.076, 8.374, 1.586], [12.071, 10.03, 8.874], [5.001, 6.807, 1.303], [10.054, 10.688, 6.332], [6.764, 7.708, 7.038], [6.39, 7.989, 2.836], [3.638, 9.426, 8.613], [6.152, 11.908, 6.862], [7.366, 11.237, 0.965], [3.364, 1.215, 4.412], [0.056, 9.156, 1.262], [3.538, 1.123, 11.876], [7.699, 4.467, 7.531], [9.617, 3.196, 7.878], [7.266, 1.123, 5.345], [8.855, 4.058, 12.269], [2.233, 12.183, 2.739], [11.622, 10.307, 3.972], [11.622, 12.122, 1.485], [1.633, 11.161, 11.76], [0.457, 11.399, 6.901], [1.763, 9.388, 10.032], [11.783, 5.94, 9.804], [1.391, 7.103, 10.749], [2.608, 6.446, 2.084], [9.558, 6.055, 2.115], [0.828, 4.847, 8.002], [10.422, 8.283, 4.217], [11.982, 7.157, 5.627], [7.36, 9.546, 11.562], [3.247, 1.849, 8.201], [2.911, 9.085, 4.622], [2.473, 4.272, 1.138], [6.578, 6.638, 4.774], [11.898, 4.761, 0.416], [5.556, 4.563, 1.967], [5.163, 7.509, 8.999], [4.7, 1.011, 9.865], [3.111, 4.295, 7.628], [5.378, 1.461, 3.06], [10.111, 0.912, 11.245], [12.104, 1.126, 7.864], [5.2, 4.749, 4.358], [7.926, 1.105, 12.2], [3.848, 0.241, 6.494], [10.141, 2.567, 1.685], [9.736, 2.844, 4.805], [4.209, 2.735, 1.277], [10.958, 10.786, 10.975]]}}, "structure_relaxed_by_dft": {"cubic_cell_side_angstrom": 12.288, "positions_angstrom": {"C": [[11.726, 4.358, 10.871], [0.816, 0.854, 2.107], [0.753, 3.49, 1.199], [10.569, 11.467, 2.845], [8.322, 2.534, 1.085], [10.217, 4.533, 1.26], [11.06, 1.373, 0.508], [8.185, 3.655, 4.137], [1.662, 0.833, 11.38], [9.213, 1.107, 5.46], [10.849, 2.23, 3.456], [10.535, 3.736, 6.303], [12.213, 10.777, 0.212], [11.563, 11.46, 5.422]], "Si": [[1.438, 9.98, 3.059], [1.336, 1.568, 9.653], [0.051, 3.162, 6.616], [9.028, 10.433, 2.5], [7.397, 10.284, 9.362], [3.063, 4.87, 5.314], [7.717, 5.724, 10.996], [4.417, 5.266, 9.34], [6.508, 4.179, 9.614], [9.566, 6.936, 9.934], [1.717, 2.989, 4.793], [1.077, 3.816, 10.082], [6.79, 3.402, 5.445], [0.642, 1.739, 0.451], [8.583, 5.524, 4.251], [3.555, 11.538, 0.892], [10.57, 0.427, 4.277], [2.766, 5.128, 11.079], [10.959, 8.699, 7.304], [0.771, 6.976, 0.691], [5.245, 11.106, 9.111], [8.565, 9.738, 4.721], [5.139, 9.645, 3.864], [7.762, 0.252, 8.649], [0.39, 2.512, 2.91], [9.121, 7.161, 7.609], [5.422, 11.447, 2.295], [2.029, 6.866, 4.513], [9.678, 0.734, 7.32], [6.486, 9.751, 5.826], [9.617, 8.848, 11.449], [10.239, 3.239, 10.343], [6.816, 1.841, 10.179], [7.255, 3.078, 2.554], [10.206, 5.597, 6.038], [2.68, 10.442, 6.582], [6.104, 7.521, 11.391], [10.077, 8.42, 1.563], [12.137, 10.06, 8.875], [5.007, 6.815, 1.287], [10.06, 10.673, 6.329], [6.791, 7.692, 7.02], [6.383, 7.957, 2.848], [3.666, 9.43, 8.588], [6.097, 11.857, 6.866], [7.375, 11.246, 0.983], [3.345, 1.202, 4.395], [0.048, 9.15, 1.266], [3.558, 1.149, 11.843], [7.545, 4.184, 7.531], [9.584, 3.165, 7.903], [7.31, 1.066, 5.423], [8.851, 4.059, 12.265], [2.239, 12.172, 2.723], [11.652, 10.313, 3.956], [11.633, 12.139, 1.486], [1.639, 11.173, 11.77], [0.493, 11.416, 6.892], [1.811, 9.41, 10.042], [11.805, 5.957, 9.804], [1.41, 7.114, 10.771], [2.612, 6.426, 2.091], [9.5, 6.085, 2.137], [0.839, 4.865, 8.007], [10.417, 8.308, 4.183], [11.959, 7.158, 5.61], [7.398, 9.549, 11.597], [3.239, 1.868, 8.182], [2.927, 9.085, 4.606], [2.47, 4.263, 1.145], [6.563, 6.593, 4.796], [11.881, 4.78, 0.434], [5.581, 4.592, 1.943], [5.193, 7.522, 8.99], [4.688, 1.012, 9.838], [3.124, 4.321, 7.627], [5.297, 1.499, 2.974], [10.125, 0.913, 11.236], [12.126, 1.129, 7.865], [5.16, 4.734, 4.329], [7.932, 1.077, 12.186], [3.81, 0.253, 6.476], [10.134, 2.572, 1.703], [9.719, 2.837, 4.834], [4.238, 2.757, 1.205], [10.989, 10.799, 10.949]]}}, "run_times": ["melt and quenches on learned NEPs in LAMMPS, and an anneal on PET-MAD-S 1.6, 6 runs (100 atoms): 3,881 to 4,265 s each on 4 vCPUs (AMD EPYC).", "r²SCAN+rVV10 relaxation in VASP, 6 runs (100 atoms): 253 to 948 s each on 16 vCPUs (AMD EPYC, Intel Xeon).", "a step, with no result, 4 runs: 47 to 83 s each on 16 vCPUs (AMD EPYC, Intel Xeon).", "r²SCAN+rVV10 elastic constants in VASP, 6 runs (100 atoms): 737 to 1,546 s each on 16 vCPUs (AMD EPYC, Intel Xeon).", "HSE06 levels in VASP, 4 runs (100 atoms): 106 to 173 s each on 16 vCPUs (AMD EPYC, Intel Xeon).", "r²SCAN optical spectrum in VASP, 4 runs (100 atoms): 480 to 659 s each on 16 vCPUs (AMD EPYC)."]}